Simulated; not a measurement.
{"material": "amorphous Sn₀.₆Zr₀.₄O₂ on GaP", "family": "amorphous insulators on silicon, germanium and other cubic channels", "design": {"channel": "GaP", "host": "Sn", "guest": "Zr", "share": 0.4, "nitrogen": 0}, "what": "one cell of amorphous Sn₀.₆Zr₀.₄O₂", "formula": "Sn21Zr14O70", "method": "Quenched from the melt with the learned potential PET-MAD, which also gave the vibrations, and relaxed with its cell in r²SCAN (our DFT code). The gap with vibrations is from one snapshot, so its difference from the gap at rest is noisy. A gap is at Γ. It passes over one filled level for every 20 anions, and up to as many empty ones that are spread over fewer than ten atoms. The optical permittivity is from r²SCAN in VASP.", "check_against_measurements": {"summary": "This method failed its check, against internal photoemission from one group on 12 channels and photoemission from seven groups on silicon. Between channels, a change in the insulator's conduction edge over the channel's valence edge was 0.68 eV off (root mean square), where 0.5 was allowed and predicting no change gives 0.70. A change of insulator was 0.69 eV off for electrons, against 0.64, and 0.87 for holes, against 0.92. Without silica, both were about twice as far off as predicting no change. Against internal photoemission, the conduction edges of insulators other than silica lay 0.5 eV too low on silicon, on average, and 0.5 eV too high on germanium. Barriers for holes were 0.7 eV too high on average, and Al₂O₃'s and HfO₂'s on silicon 0.9 to 2.3 eV too high. Nine of the alloy channels weren't compared, SiGe among them. The channel's gap, which the barrier for electrons subtracts, is unchecked, as are the density, the permittivity and the bonds.", "properties": {}}, "caveats": ["By our own rule, a cell is partly crystallised if its cations' strongest Bragg peak is over half a perfect crystal's. Glassy ones have 0.15 to 0.4 of it, and some lie between.", "The hybrid's gaps of these glasses can miss those of real films by about 2 eV either way. Silica's is 9.9 eV against a measured 8.9 (Afanas'ev and Stesmans, 2000)."], "quench_ps": 14.4, "partly_crystallised": false, "density_g_cm3": 5.454, "optical_permittivity_zz": 3.916, "gap_ev": {"r2scan": 2.81, "hse06": 3.839, "dielectric_dependent_pbe0": 4.633, "dielectric_dependent_pbe0_with_vibrations": 4.284}, "cations": {"Sn": {"anions_around": 5.619, "median_bond_angstrom": 2.065}, "Zr": {"anions_around": 6.143, "median_bond_angstrom": 2.121}}, "largest_force_left_ev_angstrom": 0.034, "structure_from_learned_potential": {"lattice_angstrom": [[11.412, 0.0, 0.0], [0.0, 11.412, 0.0], [0.0, 0.0, 11.412]], "sites_fractional": [["O", 0.6698, 0.2654, 0.6296], ["O", 0.4171, 0.8766, 0.5706], ["O", 0.3761, 0.6571, 0.5008], ["O", 0.1246, 0.8765, 0.17], ["O", 0.665, 0.7795, 0.0505], ["O", 0.3751, 0.7556, 0.901], ["O", 0.0193, 0.7858, 0.783], ["Zr", 0.1337, 0.8533, 0.3422], ["Zr", 0.6429, 0.1579, 0.4741], ["O", 0.7433, 0.5591, 0.8681], ["Sn", 0.8585, 0.3483, 0.1515], ["O", 0.1906, 0.1436, 0.9433], ["O", 0.4357, 0.3618, 0.5774], ["Zr", 0.8394, 0.9774, 0.4495], ["Zr", 0.2377, 0.1257, 0.3057], ["O", 0.8544, 0.6349, 0.4206], ["Sn", 0.9284, 0.7057, 0.5558], ["O", 0.3367, 0.533, 0.1702], ["O", 0.6506, 0.1987, 0.1034], ["O", 0.9793, 0.4503, 0.0854], ["Sn", 0.831, 0.1981, 0.7059], ["Sn", 0.3771, 0.8898, 0.0519], ["Sn", 0.6622, 0.8146, 0.2286], ["O", 0.1024, 0.1113, 0.2062], ["O", 0.0144, 0.5397, 0.8254], ["O", 0.7693, 0.1051, 0.3397], ["Sn", 0.8353, 0.8527, 0.0211], ["O", 0.5072, 0.7927, 0.3268], ["O", 0.0417, 0.5685, 0.5729], ["O", 0.251, 0.9695, 0.4063], ["Sn", 0.4448, 0.7545, 0.717], ["O", 0.4923, 0.0065, 0.0024], ["O", 0.3341, 0.2432, 0.785], ["O", 0.2952, 0.4598, 0.9285], ["Zr", 0.3773, 0.6001, 0.0024], ["O", 0.7995, 0.8245, 0.8454], ["Sn", 0.3362, 0.0294, 0.5668], ["O", 0.2304, 0.4826, 0.6171], ["O", 0.2265, 0.9125, 0.9615], ["Sn", 0.3054, 0.284, 0.9567], ["O", 0.0865, 0.7768, 0.5117], ["O", 0.3251, 0.4639, 0.3871], ["O", 0.7477, 0.0061, 0.9996], ["Zr", 0.1086, 0.0153, 0.0632], ["Sn", 0.9159, 0.9398, 0.7687], ["Sn", 0.2056, 0.6481, 0.5438], ["Sn", 0.8857, 0.6631, 0.8353], ["O", 0.5432, 0.561, 0.3783], ["O", 0.8793, 0.8726, 0.6032], ["O", 0.6512, 0.9926, 0.519], ["Zr", 0.106, 0.4727, 0.9698], ["O", 0.989, 0.1063, 0.7541], ["Sn", 0.4992, 0.2577, 0.7094], ["Zr", 0.4923, 0.1325, 0.1694], ["O", 0.7281, 0.8328, 0.3925], ["O", 0.107, 0.3386, 0.8376], ["O", 0.7228, 0.4174, 0.0603], ["O", 0.1896, 0.3443, 0.0838], ["O", 0.1655, 0.3027, 0.3543], ["O", 0.1303, 0.2769, 0.6169], ["O", 0.4858, 0.1211, 0.6], ["O", 0.574, 0.1622, 0.8431], ["Zr", 0.6222, 0.9957, 0.8713], ["Sn", 0.7031, 0.5977, 0.0412], ["O", 0.8922, 0.3675, 0.6649], ["O", 0.173, 0.6442, 0.9722], ["O", 0.8917, 0.1839, 0.1208], ["O", 0.5384, 0.1706, 0.3392], ["O", 0.5825, 0.7135, 0.5962], ["O", 0.8375, 0.1289, 0.5449], ["Sn", 0.7622, 0.073, 0.1667], ["Zr", 0.4954, 0.5343, 0.5597], ["O", 0.458, 0.583, 0.7254], ["O", 0.8293, 0.9012, 0.1899], ["O", 0.5377, 0.5587, 0.0125], ["O", 0.605, 0.984, 0.2065], ["O", 0.3872, 0.7404, 0.1376], ["O", 0.2939, 0.1725, 0.4765], ["Zr", 0.7348, 0.4501, 0.7208], ["O", 0.353, 0.2386, 0.227], ["O", 0.3349, 0.0232, 0.1707], ["Sn", 0.158, 0.1721, 0.764], ["O", 0.7934, 0.3951, 0.3036], ["Zr", 0.3909, 0.6446, 0.3111], ["O", 0.9884, 0.9387, 0.3794], ["O", 0.7802, 0.3016, 0.8457], ["O", 0.4623, 0.2706, 0.0285], ["O", 0.5725, 0.3918, 0.8065], ["O", 0.6715, 0.4871, 0.5552], ["Sn", 0.6312, 0.2996, 0.9531], ["Sn", 0.2647, 0.3429, 0.5093], ["Zr", 0.1852, 0.7738, 0.859], ["Sn", 0.5725, 0.8421, 0.485], ["O", 0.9781, 0.9452, 0.9579], ["Sn", 0.2646, 0.3897, 0.2373], ["O", 0.2224, 0.0238, 0.6959], ["O", 0.5362, 0.8835, 0.7816], ["O", 0.2589, 0.7355, 0.7006], ["O", 0.7066, 0.6339, 0.2187], ["O", 0.7699, 0.0421, 0.7644], ["Sn", 0.0597, 0.4304, 0.6848], ["O", 0.833, 0.6182, 0.6757], ["Zr", 0.7247, 0.5356, 0.3765], ["O", 0.2208, 0.6918, 0.3531], ["O", 0.8792, 0.6787, 0.0152]]}, "structure_after_r2scan": {"lattice_angstrom": [[11.505, -0.377, -0.028], [-0.377, 11.493, -0.142], [-0.028, -0.142, 11.274]], "sites_fractional": [["O", 0.6737, 0.2684, 0.6255], ["O", 0.4146, 0.879, 0.5741], ["O", 0.3756, 0.6578, 0.5038], ["O", 0.1125, 0.8653, 0.1665], ["O", 0.6636, 0.7759, 0.0495], ["O", 0.3742, 0.7519, 0.9002], ["O", 0.0218, 0.79, 0.7853], ["Zr", 0.1278, 0.8456, 0.3393], ["Zr", 0.6507, 0.1558, 0.4722], ["O", 0.7536, 0.5506, 0.8717], ["Sn", 0.8533, 0.3602, 0.1582], ["O", 0.1915, 0.1408, 0.9352], ["O", 0.4315, 0.3638, 0.5784], ["Zr", 0.8442, 0.9773, 0.4496], ["Zr", 0.2325, 0.1225, 0.304], ["O", 0.8561, 0.6488, 0.423], ["Sn", 0.9374, 0.7095, 0.5641], ["O", 0.3491, 0.5274, 0.1708], ["O", 0.6465, 0.1926, 0.0917], ["O", 0.982, 0.4544, 0.0894], ["Sn", 0.8336, 0.1971, 0.7113], ["Sn", 0.372, 0.8825, 0.0464], ["Sn", 0.6559, 0.819, 0.2285], ["O", 0.1004, 0.1042, 0.1978], ["O", 0.0386, 0.5604, 0.8278], ["O", 0.7728, 0.1017, 0.3427], ["Sn", 0.8304, 0.8573, 0.0226], ["O", 0.5036, 0.7967, 0.3301], ["O", 0.0409, 0.5677, 0.5707], ["O", 0.2545, 0.9646, 0.3968], ["Sn", 0.4396, 0.7551, 0.7179], ["O", 0.487, 0.0057, 0.0015], ["O", 0.3329, 0.2472, 0.7785], ["O", 0.2993, 0.4544, 0.926], ["Zr", 0.3849, 0.5975, 0.9999], ["O", 0.8047, 0.8163, 0.8453], ["Sn", 0.3322, 0.0254, 0.5604], ["O", 0.2276, 0.4839, 0.6126], ["O", 0.2216, 0.8943, 0.9533], ["Sn", 0.308, 0.2831, 0.9548], ["O", 0.0942, 0.7778, 0.5141], ["O", 0.327, 0.4629, 0.3894], ["O", 0.7464, 0.0046, 0.9992], ["Zr", 0.1186, 0.0037, 0.0582], ["Sn", 0.9148, 0.9413, 0.773], ["Sn", 0.2042, 0.6461, 0.5366], ["Sn", 0.8934, 0.6628, 0.8429], ["O", 0.5411, 0.5723, 0.3833], ["O", 0.8854, 0.8749, 0.6043], ["O", 0.6547, 0.9952, 0.5259], ["Zr", 0.1117, 0.4658, 0.9754], ["O", 0.9882, 0.1079, 0.7539], ["Sn", 0.4977, 0.2582, 0.701], ["Zr", 0.4899, 0.1311, 0.1659], ["O", 0.7235, 0.8351, 0.3954], ["O", 0.1002, 0.3415, 0.8361], ["O", 0.7201, 0.4207, 0.0655], ["O", 0.1915, 0.34, 0.0835], ["O", 0.1684, 0.2943, 0.3514], ["O", 0.1249, 0.2776, 0.6145], ["O", 0.4842, 0.1216, 0.588], ["O", 0.5665, 0.1649, 0.8352], ["Zr", 0.6182, 0.0069, 0.8726], ["Sn", 0.7045, 0.5987, 0.043], ["O", 0.8957, 0.3687, 0.6694], ["O", 0.1882, 0.6318, 0.9902], ["O", 0.8846, 0.1994, 0.1337], ["O", 0.5474, 0.1715, 0.3333], ["O", 0.5798, 0.7198, 0.602], ["O", 0.8412, 0.1319, 0.547], ["Sn", 0.7574, 0.0781, 0.1664], ["Zr", 0.4919, 0.5385, 0.5635], ["O", 0.4524, 0.5859, 0.7305], ["O", 0.8225, 0.9106, 0.1931], ["O", 0.5412, 0.5531, 0.0076], ["O", 0.5996, 0.9829, 0.2037], ["O", 0.3916, 0.7398, 0.1363], ["O", 0.2859, 0.1696, 0.4789], ["Zr", 0.7396, 0.4463, 0.7148], ["O", 0.3547, 0.2341, 0.2272], ["O", 0.3224, 0.0195, 0.1584], ["Sn", 0.157, 0.173, 0.7561], ["O", 0.787, 0.4089, 0.3097], ["Zr", 0.3903, 0.6456, 0.3131], ["O", 0.9947, 0.9382, 0.3859], ["O", 0.7786, 0.2999, 0.8479], ["O", 0.4627, 0.271, 0.0278], ["O", 0.577, 0.3922, 0.8021], ["O", 0.6655, 0.4939, 0.5578], ["Sn", 0.6291, 0.303, 0.9502], ["Sn", 0.262, 0.3397, 0.5102], ["Zr", 0.1787, 0.7447, 0.8588], ["Sn", 0.5702, 0.8448, 0.4914], ["O", 0.9741, 0.9538, 0.9588], ["Sn", 0.2729, 0.3828, 0.2368], ["O", 0.2161, 0.0271, 0.6862], ["O", 0.5398, 0.8839, 0.7845], ["O", 0.2557, 0.7262, 0.7002], ["O", 0.7022, 0.6405, 0.221], ["O", 0.7706, 0.0394, 0.7678], ["Sn", 0.0636, 0.434, 0.6851], ["O", 0.8422, 0.6144, 0.6794], ["Zr", 0.7199, 0.5488, 0.3795], ["O", 0.2191, 0.6872, 0.3519], ["O", 0.8787, 0.6871, 0.0237]]}, "run_times": ["r²SCAN and HSE06 on the channel's crystal in our DFT code (8 atoms): 15 s on 16 vCPUs (AMD EPYC).", "melt, quench and vibrations of the glass with PET-MAD, 6 runs (105 atoms): 2,007 to 2,516 s each on 4 vCPUs (AMD EPYC).", "r²SCAN relaxation of the glass in our DFT code, 6 runs (105 atoms): 172 to 466 s each on 16 vCPUs (AMD EPYC, Intel Xeon).", "levels of the glass in our DFT code, once with HSE06 and twice with dielectric-dependent PBE0, 6 runs (105 atoms): 337 to 797 s each on 16 vCPUs (AMD EPYC, Intel Xeon).", "melt and quench of the insulator on the channel with PET-MAD, 10 runs (220 atoms): 513 to 1,322 s each on 16 vCPUs (AMD EPYC, Intel Xeon).", "r²SCAN relaxation of the stack in our DFT code, 10 runs (220 atoms): 139 to 476 s each on 16 vCPUs (Intel Xeon)."]}